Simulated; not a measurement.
{"material": "amorphous Sb₂₅As₂₃Ge₁₂Se₄₀", "family": "selector and phase-change alloys", "design": {"base": "Se", "second": "Ge", "second_percent": 12, "third": "Sb", "third_percent": 25, "fourth": "As", "fourth_percent": 23}, "nominal_atomic_percent": {"As": 23.0, "Ge": 12.0, "Sb": 25.0, "Se": 40.0}, "method": "One cell of this glass, which learned potentials quenched from the melt and DFT then relaxed. One cell's values scatter about the glass's. The melts were cooled under a load, which was chosen to bring six trial glasses near their measured densities. So fast a quench leaves more disorder than a real glass has, and the composition may really crystallise or unmix. VASP then calculated the cells in r²SCAN+rVV10 at one k-point, without spin. A cell counts as relaxed if no force is over 0.15 eV/Å. A learned potential proposes how the ions follow a strain or a field, and directions in which it slides are pinned. That can leave one cell's modulus a fifth too high. The moduli are Voigt's averages, an upper bound. Neighbours are counted within 0.4 Å of the sum of their covalent radii but not across four-membered rings, and their means are over the atoms. The mean bond length averages each kind of bond's median. The formation energy is from the elements' crystals and molecules, whose runs had their own cutoff and k-meshes, with no correction. The electrons' responses are plain r²SCAN's. The spectrum is of independent electrons on a finer mesh, with the empty bands raised by HSE06's shift. Tauc's line is fitted where α is 100,000 to 400,000 per cm. The index is at 1550 nm, from that spectrum alone. The index leaves out the defects' absorption, below the Tauc gap or under 0.25 eV in r²SCAN. A nearly gapless cell's index can be a fifth from the others'.", "check_against_measurements": {"summary": "Against measurements on chalcogenide films and glasses, this method's mean error, and its root-mean-square error in a change, were: density 3% low and 4% (32 cases, and 1 with no value); Young's modulus 14% low and 20% (32 cases); index 7% high and 11% (18 cases); dielectric constant κ 4% high and 24% (8 cases, and 2 with no value); Tauc gap 22% low and 29% (27 cases). Over amorphous materials of all sorts, they were 1% high and 2% for 50 bond lengths, and 1% high and 13% for 53 coordination numbers. Between like materials the Tauc gap did no better than predicting no change. There were too few cases to judge dielectric constant κ. No formation energy or thermal conductivity was compared.", "properties": {"density": {"bar": "met", "least_change_taken_as_resolved": "10%"}, "Young's modulus": {"bar": "missed, with an error in a change of 20%, against a bar of 13% and 44% for predicting no change", "least_change_taken_as_resolved": "22%"}, "refractive index": {"bar": "missed, with an error in a change of 11%, against a bar of 3.5% and 22% for predicting no change", "least_change_taken_as_resolved": "13%"}, "mean bond length": {"bar": "missed, with an error in a change of 2.7% among films, against a bar of 2% and 22% for predicting no change", "least_change_taken_as_resolved": "4%"}, "mean coordination number": {"bar": "missed, with an error in a change of 13% (15% among films), against a bar of 10% and 69% for predicting no change", "least_change_taken_as_resolved": "17%"}}, "failed": {"Tauc gap, between like materials": "an error in a change of 29%, against a bar of 9% and 24% for predicting no change"}}, "atoms_in_the_cell": {"As": 23, "Ge": 12, "Sb": 25, "Se": 40}, "density_g_per_cm3": 5.036, "youngs_modulus_gpa": 22.755, "mean_coordination": 2.8, "mean_bond_length_angstrom": 2.566, "formation_energy_ev_per_atom": -0.069, "static_dielectric_constant": 19.201, "refractive_index": 3.616, "tauc_gap_ev": 0.94, "bulk_modulus_gpa": 19.555, "shear_modulus_gpa": 8.711, "electronic_dielectric_constant": 11.784, "hse06_gap_between_levels_at_gamma_ev": 1.082, "failures": [], "structure_from_the_learned_potential": {"cubic_cell_side_angstrom": 14.087, "positions_angstrom": {"As": [[0.406, 6.393, 11.567], [1.898, 14.034, 10.343], [12.502, 0.819, 9.989], [2.606, 12.031, 5.442], [5.629, 7.095, 1.118], [13.71, 7.919, 8.11], [1.368, 8.068, 4.951], [3.854, 6.649, 2.745], [5.13, 9.475, 6.361], [0.727, 3.585, 8.573], [9.677, 7.778, 0.254], [12.49, 7.803, 11.712], [4.677, 13.313, 7.472], [2.233, 10.661, 7.586], [10.793, 6.044, 11.381], [4.334, 2.29, 3.105], [0.307, 9.68, 6.456], [2.89, 0.975, 13.89], [9.853, 11.098, 1.369], [4.536, 10.783, 4.389], [3.449, 3.052, 0.919], [2.845, 3.048, 7.588], [11.241, 2.34, 3.251]], "Ge": [[10.348, 0.158, 6.228], [12.025, 0.254, 0.117], [12.08, 10.814, 0.425], [5.811, 3.15, 0.317], [5.223, 7.048, 11.117], [13.537, 2.261, 2.412], [6.234, 13.296, 9.435], [13.394, 1.674, 7.911], [12.097, 7.458, 14.073], [7.929, 0.553, 5.534], [2.694, 0.673, 8.154], [7.626, 4.264, 5.534]], "Sb": [[9.001, 9.844, 12.55], [13.499, 5.767, 6.408], [2.066, 7.523, 13.343], [11.64, 10.939, 11.873], [7.898, 1.071, 12.147], [9.003, 7.833, 10.443], [10.488, 2.597, 9.675], [6.734, 9.111, 2.69], [0.517, 2.191, 10.93], [12.033, 11.541, 7.021], [4.012, 1.372, 11.504], [0.422, 11.995, 9.13], [11.378, 9.145, 8.616], [9.492, 5.007, 0.356], [7.953, 7.766, 7.542], [2.066, 2.066, 4.57], [7.548, 10.627, 7.006], [5.621, 4.143, 8.358], [4.789, 13.385, 0.672], [1.69, 8.086, 9.83], [10.924, 5.076, 2.837], [9.655, 8.829, 2.715], [4.418, 9.64, 13.976], [10.446, 12.699, 3.631], [2.847, 9.257, 2.917]], "Se": [[13.479, 12.66, 0.933], [1.824, 6.196, 1.451], [7.365, 6.253, 11.722], [7.653, 1.093, 9.373], [7.07, 1.278, 0.885], [7.851, 12.91, 3.85], [6.662, 10.774, 0.53], [9.973, 2.686, 12.252], [4.833, 9.371, 11.363], [13.294, 7.325, 4.268], [10.449, 7.645, 6.734], [0.598, 4.008, 3.592], [8.278, 4.352, 7.802], [6.901, 4.96, 1.563], [2.805, 11.605, 0.072], [4.351, 13.97, 3.169], [11.517, 2.339, 6.584], [12.509, 5.173, 0.345], [10.248, 13.02, 8.292], [7.191, 11.139, 9.535], [13.466, 2.145, 14.037], [6.183, 3.151, 12.008], [2.011, 6.096, 6.209], [0.73, 0.397, 3.054], [13.444, 8.999, 1.191], [4.915, 6.69, 8.777], [7.965, 2.434, 4.078], [6.388, 7.789, 5.213], [5.302, 13.201, 11.627], [10.681, 10.516, 5.04], [0.705, 0.022, 6.84], [0.865, 10.198, 11.067], [10.237, 1.096, 1.465], [11.841, 4.886, 9.588], [5.262, 4.553, 5.818], [8.843, 5.919, 4.423], [10.678, 13.368, 12.482], [3.747, 5.711, 12.409], [0.928, 11.22, 3.994], [5.655, 1.063, 6.337]]}}, "structure_relaxed_by_dft": {"cubic_cell_side_angstrom": 14.262, "positions_angstrom": {"As": [[0.375, 6.458, 11.822], [1.958, 0.07, 10.541], [12.816, 0.935, 10.067], [2.458, 12.181, 5.664], [6.008, 8.096, 0.873], [13.803, 8.023, 8.29], [1.323, 8.133, 4.966], [4.205, 7.602, 2.501], [4.85, 9.393, 6.112], [0.906, 3.666, 8.592], [9.624, 7.738, 0.299], [12.519, 7.774, 11.825], [4.791, 13.528, 7.649], [2.268, 10.714, 7.749], [10.813, 5.991, 11.365], [4.005, 2.446, 3.368], [0.287, 9.752, 6.568], [3.168, 0.626, 0.135], [10.373, 11.2, 1.893], [4.403, 11.137, 4.414], [3.377, 2.895, 0.995], [3.025, 3.07, 7.664], [11.165, 2.146, 2.86]], "Ge": [[10.424, 0.344, 6.548], [12.176, 14.162, 14.15], [12.246, 10.721, 0.359], [5.787, 3.111, 0.583], [5.168, 7.003, 11.113], [13.486, 2.123, 2.051], [6.259, 13.351, 9.669], [13.702, 1.747, 7.944], [12.052, 7.327, 14.163], [8.059, 0.766, 5.801], [2.871, 0.763, 8.35], [7.813, 4.5, 5.667]], "Sb": [[8.802, 9.721, 12.747], [13.546, 5.905, 6.608], [2.279, 7.58, 13.463], [11.498, 10.734, 12.039], [8.091, 0.998, 12.342], [9.007, 7.767, 10.359], [10.709, 2.571, 9.72], [7.05, 9.825, 2.747], [0.609, 2.388, 10.967], [12.322, 11.709, 7.241], [4.056, 1.254, 11.948], [0.55, 12.191, 9.27], [11.492, 9.279, 8.763], [8.988, 5.017, 0.338], [7.964, 7.691, 7.577], [1.477, 2.542, 4.483], [7.211, 10.492, 7.018], [5.717, 4.254, 8.447], [5.239, 13.625, 1.314], [1.554, 8.142, 10.043], [10.941, 4.898, 2.473], [9.772, 8.734, 2.786], [5.456, 10.258, 13.656], [10.805, 13.253, 4.213], [2.742, 9.842, 2.696]], "Se": [[13.716, 12.546, 0.711], [2.394, 6.359, 1.495], [7.316, 6.253, 11.718], [7.683, 1.016, 9.734], [7.031, 1.231, 1.308], [8.185, 13.258, 4.168], [8.481, 11.521, 0.506], [10.109, 2.65, 12.255], [4.52, 9.27, 11.396], [13.349, 7.43, 4.457], [10.492, 7.897, 6.82], [0.285, 4.113, 2.726], [8.454, 4.355, 7.93], [6.761, 4.987, 1.711], [3.199, 11.063, 0.412], [4.129, 0.043, 3.547], [11.877, 2.312, 6.464], [12.468, 5.046, 0.142], [10.498, 13.252, 8.477], [7.249, 11.199, 9.601], [13.608, 1.776, 13.921], [6.267, 3.012, 12.454], [1.864, 6.18, 6.311], [0.441, 0.487, 3.234], [13.469, 8.817, 1.151], [4.961, 6.794, 8.76], [8.072, 2.59, 4.305], [6.544, 8.187, 4.818], [5.329, 13.25, 11.884], [10.921, 10.85, 5.233], [0.91, 0.079, 6.992], [0.684, 10.317, 11.193], [10.301, 0.657, 1.153], [12.096, 4.831, 9.743], [5.448, 4.855, 5.931], [9.056, 6.042, 4.445], [10.975, 13.323, 12.274], [3.687, 5.611, 12.349], [0.536, 11.504, 4.477], [5.814, 1.2, 6.648]]}}, "run_times": ["melt and quench on a learned NEP in LAMMPS, and an anneal on PET-MAD-S 1.6, 6 runs (100 atoms): 950 to 1,051 s each on 4 vCPUs (AMD EPYC).", "r²SCAN+rVV10 relaxation in VASP, 6 runs (100 atoms): 681 to 2,418 s each on 16 vCPUs (AMD EPYC, Intel Xeon).", "r²SCAN response to a field in VASP, 3 runs (100 atoms): 1,236 to 1,782 s each on 16 vCPUs (AMD EPYC, Intel Xeon).", "r²SCAN+rVV10 force constants in VASP, 3 runs (100 atoms): 390 to 552 s each on 16 vCPUs (AMD EPYC).", "r²SCAN+rVV10 elastic constants in VASP, 6 runs (100 atoms): 653 to 1,448 s each on 16 vCPUs (AMD EPYC, Intel Xeon).", "HSE06 levels in VASP, 4 runs (100 atoms): 149 to 213 s each on 16 vCPUs (AMD EPYC, Intel Xeon).", "r²SCAN optical spectrum in VASP, 4 runs (100 atoms): 366 to 617 s each on 16 vCPUs (AMD EPYC, Intel Xeon).", "r²SCAN response to a field in VASP, with no result: 4,036 s on 16 vCPUs (AMD EPYC)."]}